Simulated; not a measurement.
{"formula": "La2ZnSnO6", "space_group": "R-3", "property": "relaxed structure and formation energy", "method": {"name": "r²SCAN", "program": "dft", "known_error": "On oxides and halides in our tests, it missed measured formation enthalpies by 0.07 eV per atom and volumes by 1% on average. Its competing phases and elements may have used any of our builds. Put on one zero, their energies agreed within 0.13 meV per atom in nine of ten, but about one magnetic run in fifty ended in another state."}, "notes": ["A learned potential took the relaxation's first steps, and DFT finished it. No distortion of lower symmetry was looked for, except any that an order of spins or orbitals brings, so the crystal may be unstable against one.", "The values with spin–orbit coupling rest on a further run, with no atom moved. All the others leave it out.", "The hull is built from a list of measured and predicted phases of these elements, in the same method. Most of those were relaxed by a learned potential and then loosely by DFT, which in a few left the potential's cell as it was.", "Through its 9 O, La shares faces with 1 Zn and 1 Sn, edges with 6 La, 3 Zn and 3 Sn, and corners with 6 La. Through its 6 O, Zn shares faces with 2 La, edges with 6 La, and corners with 6 Sn. Through its 6 O, Sn shares faces with 2 La, edges with 6 La, and corners with 6 Zn.", "Our list of phases has no other structure of this formula, so none was compared.", "The relaxed crystal is itself among the listed phases, one from the Materials Project.", "The gap in r²SCAN is typically 20 to 30% too narrow, by our tests."], "structure": {"cell": {"a": 5.743, "c": 13.698}, "sites": [["La", "6c", 0, 0, 0.2499], ["Zn", "3a", 0, 0, 0], ["Sn", "3b", 0, 0, 0.5], ["O", "18f", 0.0057, 0.4165, 0.2503]], "relaxed_in": "r²SCAN", "before_relaxation": {"source": "a calculated one from the Alexandria database", "space_group": "R-3", "cell": {"a": 5.806, "c": 13.836}, "sites": [["La", "6c", 0, 0, 0.2506], ["Zn", "3a", 0, 0, 0], ["Sn", "3b", 0, 0, 0.5], ["O", "18f", 0.0066, 0.4107, 0.2506]]}}, "values": {"formation_energy_eV_per_atom": -2.757, "energy_above_hull_meV_per_atom": 38, "cohesive_energy_eV_per_atom": 5.72, "band_gap_eV": 3.74, "gap_is_direct": true, "least_direct_gap_eV": 3.74, "density_g_per_cm3": 7.1, "volume_Å3_per_atom": 13.04, "magnetic_order": "none", "formation_energy_with_spin_orbit_eV_per_atom": -2.755, "band_gap_with_spin_orbit_eV": 3.74, "least_direct_gap_with_spin_orbit_eV": 3.74, "dimensions_of_bonding": 3, "is_polar": false, "nearest_neighbours_Å": {"Sn–O": 2.05, "Zn–O": 2.09, "La–O": 2.38}, "neighbours": {"La": "9 O (3 at 2.38, 3 at 2.85 and 3 at 2.88 Å) [3 more O at 3.37 Å]", "Zn": "6 O at 2.09 Å [ZnO₆ octahedron, angles 87 to 93°]", "Sn": "6 O at 2.05 Å [SnO₆ octahedron]", "O": "1 Sn at 2.05 Å, 1 Zn at 2.09 Å (Sn–O–Zn 152°) and 3 La (1 at 2.38, 1 at 2.85 and 1 at 2.88 Å)"}, "shortest_distances_of_other_pairs_Å": {"La–Zn": 3.42, "La–Sn": 3.43}, "lowest_mixture_of_other_formulas": [{"formula": "La2Sn2O7", "space_group": "Fd-3m", "share_of_atoms": 0.55, "formation_energy_eV_per_atom": -2.813, "structure_is_from": "the Materials Project"}, {"formula": "La2O3", "space_group": "P-3m1", "share_of_atoms": 0.25, "formation_energy_eV_per_atom": -3.683, "structure_is_from": "the Materials Project"}, {"formula": "ZnO", "space_group": "P6_3mc", "share_of_atoms": 0.2, "formation_energy_eV_per_atom": -1.636, "structure_is_from": "the Materials Project"}], "energy_above_that_mixture_meV_per_atom": 38}, "notes_on_the_results": {"notes": ["The formation energy is relative to double hcp La, hcp Zn, grey Sn and O₂ molecules.", "No moments survive from a start with parallel spins.", "The band gap is direct, at Γ."]}, "run_times": {"relaxation_and_ground_state": ["The learned potential PET-MAD, first guess at the structure, which DFT may not use (10 atoms): 10 s on 4 vCPUs (AMD EPYC).", "r²SCAN single point, 3 runs (10 atoms): from 6 s (4×4×4 k-mesh) to 10 s (7×7×7 k-mesh) on 4 vCPUs (AMD EPYC), summing to 25 s.", "r²SCAN relaxation (10 atoms, 4×4×4 k-mesh, 5 steps): 11 s on 4 vCPUs (AMD EPYC).", "r²SCAN single point with band energies, 4 runs (10 atoms, 4×4×4 k-mesh): from 5 s (bands at 19 k-points) to 10 s (bands at 89 k-points) on 4 vCPUs (AMD EPYC), summing to 28 s.", "r²SCAN+SOC single point with band energies (10 atoms, 4×4×4 k-mesh, bands at 10 k-points): 18 s on 4 vCPUs (AMD EPYC).", "Together these used 6.1 vCPU-minutes."]}}